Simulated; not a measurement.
{"formula": "LiAc2PtO6", "space_group": "P2_1/c", "property": "orbital make-up of the electronic states", "method": {"name": "r²SCAN, with Löwdin's projections of the states", "program": "our DFT code", "known_error": "In our tests on 61 crystals, our DFT code and VASP agreed within 0.05 eV on a centre and 1 point on a share nine times in ten, but another choice of orbitals often changes a share by 10 to 60% of itself, and typically moves a centre by 0.1 eV, or by 0.3 for an early metal's d and 0.7 for a metal's p."}, "notes": ["Our DFT code projects the states on free atoms' orbitals, made orthogonal by Löwdin's method, and our own script averages over energy, so counts and shares are approximate.", "A shell's centre is the mean energy of the middle 80% of its filled states, over all its element's atoms, and its marks are the means around their 10% and 90% points. Its count includes its share of the bonds, so a formally empty shell has one too.", "What a shell has below the lowest energy that is counted, as in the 2s bands of N, O and F, is left out, so its count can be short.", "Energies are from the Fermi level, and states are counted down to −12 eV. A shell may have gaps between its marks, so its centre is a mean and needn't be a level. Weight in a distant band can pull a mark far out, and the centre too.", "Densities of states are of both spins, and are converged to about 5%, except beside narrow peaks and in dips. Those at the Fermi level are averaged over about 0.1 eV, so beside a steep edge they take in its tail.", "The rest of the states lies in shells that aren't named, such as most elements' outer s, or in no orbital, as between the atoms. Most metals' empty p shells aren't projected on, so their neighbours' counts and shares take in part of that weight.", "The d shell of Ac is wide enough to take in part of the neighbours' states, so its weight in the filled states and at the Fermi level can be too high.", "The f shell of Ac is empty in the free atom, so its count is mixed in from other states, and its weight in the filled states and at the Fermi level depends much on the projection.", "These states are calculated without spin–orbit coupling, which would split Pt 5d.", "The remaining notes are on the crystal's structure and ground state.", "Without a U, r²SCAN can turn an insulating oxide or halide with moments into a metal.", "The magnetic orders were compared without spin–orbit coupling, which is strong on Pt, and can change which is lowest.", "r²SCAN can give a metal moments that are too large, or that the real one lacks, and can choose the wrong order."], "values": {"filled_shells": {"Pt 5d": {"electrons_per_atom": 7.3, "centre_eV": -4.55, "lower_mark_eV": -6.2, "upper_mark_eV": -0.3}, "Ac 6d": {"electrons_per_atom": 1.0, "centre_eV": -3.1, "lower_mark_eV": -5.9, "upper_mark_eV": -0.9}, "Ac 5f": {"electrons_per_atom": 0.4, "centre_eV": -2.85, "lower_mark_eV": -5.7, "upper_mark_eV": -1.0}, "O 2p": {"electrons_per_atom": 4.8, "centre_eV": -2.68, "lower_mark_eV": -5.7, "upper_mark_eV": -0.9}}, "states_at_the_fermi_level_per_eV_per_atom": 0.52, "mean_states_per_eV_per_atom_in_ranges_from_the_fermi_level": {"−1.5 to 0 eV": 0.6, "−0.3 to 0 eV": 0.52, "0 to 0.3 eV": 0.33, "0 to 1.5 eV": 0.066}, "shares_at_the_fermi_level_percent": {"O 2p": 56, "Pt 5d": 36, "Ac 6d": 4, "Ac 5f": 2, "the rest": 3}, "states_at_the_fermi_level_per_eV_per_atom_of_its_element": {"Pt 5d": 1.85, "Ac 6d": 0.1, "Ac 5f": 0.044, "O 2p": 0.48}}, "structure": {"cell": {"a": 5.709, "b": 5.607, "c": 9.785, "beta": 125.68}, "sites": [["Li", "2a", 0, 0, 0], ["Pt", "2d", 0.5, 0, 0.5], ["Ac", "4e", 0.2472, 0.0096, 0.7489], ["O", "4e", 0.2141, 0.2341, 0.4699], ["O", "4e", 0.2373, 0.7433, 0.4706], ["O", "4e", 0.3102, 0.0017, 0.2549]], "relaxed_in": "r²SCAN", "starting_structure": "a calculated one from the Alexandria database"}, "ground_state": {"method": "r²SCAN", "program": "our DFT code", "energy_above_hull_meV_per_atom": 0, "magnetic_order": "ferromagnetic"}, "notes_on_the_results": {"notes": ["Within 1.5 eV of the Fermi level the density of states, per eV and atom and averaged over about 0.1 eV, is highest (1.10) at the lower end of that range. Within 1.5 eV of the Fermi level it is lowest (0.000) at the upper end of that range.", "The remaining notes are on the crystal's structure and ground state.", "Spin–orbit coupling takes the ground state's largest spin moment from 0.33 to 0.22 μB."]}, "run_times": {"this_property": ["Our DFT code, r²SCAN single point with density of states (20 atoms, 210 k-points, 1,296-point k-mesh for the density of states, spin-polarised): 5.4 min on 16 vCPUs (Intel Xeon)."]}}